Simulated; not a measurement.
{"formula": "Rb3InO3", "space_group": "C2/m", "property": "electric field gradients and quadrupole couplings", "method": {"name": "r²SCAN", "program": "dft", "known_error": "In our tests on 74 crystals, 83 quadrupole couplings of various elements lay typically 10% from the measured ones, and within 25% four times in five, though small ones can be far off."}, "notes": ["The gradients are for atoms at rest. Vzz is the tensor's principal value of largest size. A coupling is the size of eQVzz/h, for the isotope's tabulated quadrupole moment Q (Stone, IAEA, INDC(NDS)-0833, 2021). A site's number counts its element's sites in the structure's order.", "Spin–orbit coupling is left out, which can move the gradients at and beside In. In our tests it moved some heavy elements' by next to nothing, and Bi's in Bi₂Se₃ by over half.", "The remaining notes are on the crystal's structure and ground state.", "The gap of an oxide of Zn, Cd, In or tetravalent Sn in r²SCAN is often half the real one."], "caution": "The crystal's structure or ground state is in some doubt; see the notes after the results.", "structure": {"cell": {"a": 7.634, "b": 11.87, "c": 6.969, "beta": 100.96}, "sites": [["Rb", "4g", 0, 0.1943, 0], ["Rb", "4h", 0, 0.2584, 0.5], ["Rb", "4i", 0.3675, 0, 0.1472], ["In", "4i", 0.1783, 0, 0.6475], ["O", "4i", 0.0974, 0, 0.338], ["O", "8j", 0.1969, 0.3584, 0.2298]], "relaxed_in": "r²SCAN", "starting_structure": "a calculated one from the Materials Project"}, "values": {"sites": {"Rb1": {"Vzz_1e21_V_per_m2": 0.7, "asymmetry": 0.79, "isotope": "87Rb", "quadrupole_coupling_size_MHz": 2.25, "highest_NQR_line_MHz": 1.24}, "Rb2": {"Vzz_1e21_V_per_m2": -5.4, "asymmetry": 0.51, "isotope": "87Rb", "quadrupole_coupling_size_MHz": 17.4, "highest_NQR_line_MHz": 9.09}, "Rb3": {"Vzz_1e21_V_per_m2": -7.51, "asymmetry": 0.16, "isotope": "87Rb", "quadrupole_coupling_size_MHz": 24.2, "highest_NQR_line_MHz": 12.2}, "In": {"Vzz_1e21_V_per_m2": 15.3, "asymmetry": 0.17, "Vzz_axis": "at 89° to its shortest bond (to O)", "isotope": "115In", "quadrupole_coupling_size_MHz": 285, "highest_NQR_line_MHz": 47.4}, "O1": {"Vzz_1e21_V_per_m2": 5.35, "asymmetry": 0.72, "isotope": "17O", "quadrupole_coupling_size_MHz": 3.31, "highest_NQR_line_MHz": 0.918}, "O2": {"Vzz_1e21_V_per_m2": 7.36, "asymmetry": 0.18, "isotope": "17O", "quadrupole_coupling_size_MHz": 4.56, "highest_NQR_line_MHz": 1.36}}}, "ground_state": {"method": "r²SCAN", "program": "dft", "energy_above_hull_meV_per_atom": 8, "magnetic_order": "none"}, "notes_on_the_results": {"notes": ["By Löwdin's projections, In's p orbital along the axis of Vzz holds 0.46 electrons, and the two across it 0.47 each on average. These counts move charge from anions to cations, so they compare only between sites with like neighbours, and to about 0.03 electron. In our tests an imbalance of under 0.2 electron followed the gradient poorly.", "The remaining notes are on the crystal's structure and ground state.", "The crystal lies 8 meV per atom above another structure of this formula, one from the Materials Project in space group P2_1/c."]}, "run_times": {"this_property": ["r²SCAN single point with electric field gradients (14 atoms, 128 k-points): 25 s on 4 vCPUs (Intel Xeon).", "r²SCAN single point (14 atoms, 128 k-points): 40 s on 4 vCPUs (Intel Xeon).", "Together these used 4.3 vCPU-minutes."]}}